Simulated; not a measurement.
{"formula": "Sr6AuN", "space_group": "C2/m", "property": "Bader charges", "method": {"name": "r²SCAN+rVV10, with Bader's analysis of the density", "program": "our DFT code", "known_error": "In our tests on over 100 crystals, our DFT code's and VASP's mean charges of an element differed by 0.01 e in the median, and by about 0.3 e at most, in perchlorates, where our DFT code's match a calculation with all the electrons."}, "notes": ["Sites are numbered by element in the order of the structure's list, and are given only where an element's atoms differ by 0.05 e or more.", "A Bader charge is not an oxidation state: in a salt it's usually smaller, and in an alloy it also counts how the atoms share the space.", "Our own script averages the atoms' charges, and gives any maximum of the density on a bond between two like atoms of a non-metal or metalloid to those atoms.", "The values leave out spin–orbit coupling."], "caution": "Some of these results are doubtful; see the notes after them.", "values": {"mean_charges_e": null}, "structure": {"cell": {"a": 7.333, "b": 12.471, "c": 7.11, "beta": 106.8}, "sites": [["Sr", "4i", 0.2569, 0, 0.7091], ["Sr", "8j", 0.2016, 0.3504, 0.7348], ["Au", "2a", 0, 0, 0], ["N", "2d", 0, 0.5, 0.5]], "relaxed_in": "r²SCAN+rVV10", "starting_structure": "a calculated one from the Alexandria database"}, "ground_state": {"method": "r²SCAN+rVV10", "program": "our DFT code", "energy_above_hull_meV_per_atom": 60, "magnetic_order": "ferromagnetic", "kind_of_order_is_decided_in_this_method": false}, "notes_on_the_results": {"notes": ["A run for this analysis departs from the ground state's: a moment differs by 0.40 μB. So one of the two isn't converged, or they are in different states. For that reason its figures, which follow, don't count as the crystal's values.", "Bader charges, in e, as each element's mean: Sr +0.71, Au −2.19 and N −2.08.", "Where an element's atoms differ, their charges by site are: Sr1 +0.64 and Sr2 +0.75.", "The atoms' regions have mean volumes, in Å³, of: Sr 38.4, Au 57.0 and N 23.6.", "The remaining notes are on the crystal's structure and ground state.", "The magnetic order is undecided, since no order with opposed spins was tried. DFT often gives a metal weak moments that the real one lacks, so this one's may not be real."]}, "run_times": {"this_property": ["Our DFT code, r²SCAN+rVV10 single point with Bader charges (8 atoms, 288 k-points, spin-polarised): 73 s on 16 vCPUs (AMD EPYC)."]}}